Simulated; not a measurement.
{"formula": "CsNaRuBr6", "space_group": "C2", "property": "magnetic ordering temperature, exchange couplings and magnons", "method": {"name": "r²SCAN+rVV10 fit to collinear orders' energies, with a classical Monte Carlo", "program": "The DFT code and UppASD 6.0.2", "known_error": "On insulators in our tests, it came within a quarter of the measured ordering temperature for 8 of 17, and was mostly too high."}, "notes": ["These values belong to the calculated collinear order, which may well not be the real one, and another order would have others.", "The couplings are from the energies of collinear orders, with the relaxed crystal held. 10 runs were made, in cells of up to 36 atoms. The k-meshes have 16 to 32 points.", "The model leaves out anisotropy, which can hold a collinear order against a small gain.", "The Curie–Weiss temperature is much rougher than an ordering temperature, and can have the wrong sign where couplings compete.", "A coupling's neighbours are the number of such pairs that an atom of its first site has, on average.", "With the same couplings, quantum spins S would have mean-field and Curie–Weiss temperatures (S + 1)/S times as large as these classical ones.", "The remaining notes are on the crystal's structure and ground state.", "Without a U, the gap in r²SCAN+rVV10 of a compound with moments on an open d shell can be several times too narrow.", "r²SCAN+rVV10 can choose the wrong magnetic order, or give one to a crystal that really has none."], "caution": "Some of these results are doubtful; see the notes after them.", "structure": {"cell": {"a": 7.403, "b": 11.529, "c": 7.768, "beta": 92.87}, "sites": [["Cs", "2a", 0, 0, 0], ["Na", "2b", 0, 0.693, 0.5], ["Ru", "2b", 0, 0.333, 0.5], ["Br", "4c", 0.1554, 0.488, 0.673], ["Br", "4c", 0.1672, 0.1856, 0.6787], ["Br", "4c", 0.2462, 0.3271, 0.2888]], "relaxed_in": "r²SCAN+rVV10", "starting_structure": "a calculated one from the Alexandria database"}, "values": {"neel_temperature_K": null, "mean_field_temperature_K": null, "curie_weiss_temperature_K": -18, "model_keeps_the_order": false, "magnon_bandwidth_meV": null, "mean_spins_with_what_they_induce_μB": {"Ru": 2.0}, "chief_couplings": [{"pair": "Ru–Ru", "distance_Å": 6.85, "neighbours": 4, "spins": "opposed", "J_meV": -1.18}, {"pair": "Ru–Ru", "distance_Å": 7.4, "neighbours": 2, "spins": "parallel", "J_meV": -0.07}, {"pair": "Ru–Ru", "distance_Å": 7.77, "neighbours": 2, "spins": "opposed", "J_meV": 0.09}]}, "ground_state": {"method": "r²SCAN+rVV10", "program": "dft", "energy_above_hull_meV_per_atom": 93, "magnetic_order": "antiferromagnetic"}, "notes_on_the_results": {"notes": ["They are fitted to E = −Σ J e·e over pairs of unit vectors, so a positive J favours parallel spins. There are 3 couplings, out to 7.8 Å, which take in those of longer bonds. The fit misses the energies by 0.03 meV per spin, where those energies span 4.9 meV per spin. One of the orders lies 0.17 meV per spin below the calculated order.", "All of one atom's couplings add up to: Ru +4.41 meV. In such a sum each counts as positive where it favours this order. In the model, parallel spins lie 4.5 meV per spin above this order, with the structure held.", "Cooled in UppASD, the model ends in another collinear order, 0.18 meV per spin below this order. That gain is 7.6% of the cooled state's energy. In that state the Ru–Ru pairs at 7.77 Å that are opposed in this order have a mean cosine of +1.00.", "In a classical Monte Carlo (UppASD) the cooled state orders at 11 K, against 18 K in mean field. Since that state isn't the collinear order that was calculated, neither of its temperatures is given as a value.", "The remaining notes are on the crystal's structure and ground state.", "The crystal's relaxation began in space group P312 with 9 atoms in the primitive cell, and didn't keep that symmetry.", "The ground state leaves out spin–orbit coupling, which is strong on Ru, and can change or remove the moments, and with them the order and any gap."]}, "run_times": {"this_property": ["r²SCAN+rVV10 single point, 10 runs (spin-polarised): from 27 s (18 atoms, 32 k-points) to 67 s (36 atoms, 18 k-points) on 16 vCPUs (Intel Xeon), summing to 7.9 min.", "UppASD, classical Heisenberg Monte Carlo temperature scan with the model's ground state (2 spins and 8 couplings per cell, supercells of some thousands of spins): 44 s on 16 vCPUs (AMD EPYC).", "Together these used 2.3 vCPU-hours."]}}